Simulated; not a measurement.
{"formula": "Hf3N4", "space_group": "I-43d", "property": "relaxed structure and ground state", "method": {"name": "PBE0", "program": "dft", "in_general": "The crystal is relaxed with density functional theory in a plane-wave PAW code, using PBE0, a hybrid functional with a quarter of exact exchange, with spin. DFT starts from a learned potential's guess (PET-MAD or PET-OMat) where that lies near the starting structure, and from the starting structure too where the guess goes far. A few collinear magnetic orders are tried wherever a moment survives, and the relaxation keeps the starting symmetry unless such an order lowers it. All this is at 0 K, for perfectly ordered crystals, without zero-point energy, spin–orbit coupling, a Hubbard U or long-range dispersion forces. Here r²SCAN relaxes each crystal first and searches its magnetic orders. PBE0 then relaxes it again on a coarser k-mesh, and its energy is corrected to the usual mesh by the change that r²SCAN shows between the two. In HSE06, where we tested it, that leaves an error of about 2 meV per atom in an insulator, and up to 20 in a metal. Where both functionals give a crystal no moments and a gap of over 0.15 eV, and r²SCAN shows that the coarser mesh displaces its structure, that is corrected in the same way."}, "structure": {"cell": {"a": 6.696}, "sites": [["Hf", "12a", 0.375, 0, 0.25], ["N", "16c", 0.066, 0.066, 0.066]], "relaxed_in": "PBE0", "starting_structure": "a measured one from the Crystallography Open Database", "before_relaxation": {"space_group": "I-43d", "cell": {"a": 6.701}, "sites": [["Hf", "12a", 0.375, 0, 0.25], ["N", "16c", 0.063, 0.063, 0.063]]}}, "values": {"volume_Å3_per_atom": 10.72, "density_g_per_cm3": 13.09, "formation_energy_eV_per_atom": -1.655, "band_gap_eV": 2.65, "least_direct_gap_eV": 2.65, "magnetic_order": "none"}, "measured": ["Measured at an unlisted temperature: a = 6.701 Å (Zerr et al., Nature Materials, 2003; COD 1533300). That crystal was made under high pressure. The relaxed volume is 0.2% smaller. In the measured cell, the relaxed fractional coordinates put every atom within 0.04 Å of its measured place."], "notes_on_the_results": {"notes": ["Relaxed Hf₃N₄: space group I-43d, 14 atoms in the primitive cell, 10.72 Å³ per atom, 13.09 g/cm³", "Neighbours: Hf has 8 N (4 at 2.20 and 4 at 2.45 Å) and 12 Hf (8 at 3.13 and 4 at 3.74 Å). N has 6 Hf (3 at 2.20 and 3 at 2.45 Å).", "Formation energy: −1.655 eV per atom, from hcp Hf (space group P6_3/mmc) and N₂ molecules.", "Magnetism: no moments.", "r²SCAN had relaxed the crystal to 10.78 Å³ per atom.", "Band gap (PBE0): 2.65 eV, direct, at Γ. On this structure r²SCAN's gap is 1.36 eV, and direct."]}, "run_times": {"this_calculation": ["r²SCAN single point, 4 runs (14 atoms): from 6 s (32 k-points) to 12 s (256 k-points) on 4 vCPUs (Intel Xeon), summing to 37 s.", "r²SCAN relaxation (14 atoms, 4×4×4 k-mesh, 4 steps): 6 s on 4 vCPUs (Intel Xeon).", "PBE0 relaxation (14 atoms, 32 k-points, 5 steps): 31 s on 16 vCPUs (AMD EPYC).", "r²SCAN single point with band energies, 2 runs (14 atoms, 4×4×4 k-mesh): 4 s (bands at 2 k-points) and 9 s (bands at 32 k-points) on 4 vCPUs (AMD EPYC).", "PBE0 single point with band energies (14 atoms, 5×5×5 k-mesh, bands at 1 k-point): 47 s on 16 vCPUs (AMD EPYC).", "Together these used 25 vCPU-minutes."]}}